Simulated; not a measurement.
{"formula": "Ni3Bi4", "space_group": "C2/m", "property": "relaxed structure and formation energy", "method": {"name": "r²SCAN", "program": "dft", "known_error": "On compounds other than oxides and halides in our tests, it missed measured formation enthalpies by 0.06 eV per atom and volumes by 1.6% on average. Its competing phases and elements may have used any of our builds. Put on one zero, their energies agreed within 0.13 meV per atom in nine of ten, but about one magnetic run in fifty ended in another state."}, "notes": ["A learned potential took the relaxation's first steps, and DFT finished it. No distortion of lower symmetry was looked for, except any that an order of spins or orbitals brings, so the crystal may be unstable against one.", "The values with spin–orbit coupling rest on a further run, with no atom moved. All the others leave it out. In our tests on four compounds of Pb, formation energies lay 0.12 eV per atom below measured enthalpies on average without the coupling, and 0.03 below with it.", "The hull is built from a list of measured and predicted phases of these elements, in the same method. Most of those were relaxed by a learned potential and then loosely by DFT, which in a few left the potential's cell as it was.", "In our tests the cohesive energies of 22 transition metals missed by 0.4 eV per atom on average, and a compound carries its elements' errors in proportion.", "Without spin–orbit coupling, which lowers free atoms of Tl, Pb, Bi and Po, the cohesive energy is too high.", "The states at the Fermi level are averaged over about 0.1 eV.", "A label such as Ni1 counts that element's sites, in the structure's order.", "The formation energy is relative to ferromagnetic fcc Ni and rhombohedral Bi.", "Our list of phases has no other structure of this formula, so none was compared."], "structure": {"cell": {"a": 12.742, "b": 4.035, "c": 6.939, "beta": 122.19}, "sites": [["Ni", "2a", 0, 0, 0], ["Ni", "4i", 0.2454, 0, 0.2491], ["Bi", "4i", 0.1308, 0, 0.4718], ["Bi", "4i", 0.3745, 0, 0.0451]], "relaxed_in": "r²SCAN", "before_relaxation": {"source": "a calculated one from the Open Quantum Materials Database", "space_group": "C2/m", "cell": {"a": 12.887, "b": 4.06, "c": 6.964, "beta": 121.98}, "sites": [["Ni", "2a", 0, 0, 0], ["Ni", "4i", 0.2463, 0, 0.254], ["Bi", "4i", 0.1254, 0, 0.4687], ["Bi", "4i", 0.3738, 0, 0.0453]]}}, "values": {"formation_energy_eV_per_atom": 0.016, "energy_above_hull_meV_per_atom": 16, "cohesive_energy_eV_per_atom": 3.28, "band_gap_eV": 0.0, "states_at_fermi_level_per_eV_per_atom": 0.56, "unenhanced_sommerfeld_coefficient_mJ_per_K2_per_mol_of_atoms": 1.31, "density_g_per_cm3": 11.13, "volume_Å3_per_atom": 21.56, "magnetic_order": "none", "formation_energy_with_spin_orbit_eV_per_atom": 0.075, "band_gap_with_spin_orbit_eV": 0.0, "states_at_fermi_level_with_spin_orbit_per_eV_per_atom": 0.6, "dimensions_of_bonding": 3, "is_polar": false, "nearest_neighbours_Å": {"Ni–Bi": 2.63, "Ni–Ni": 2.65}, "neighbours": {"Ni1": "2 Ni at 2.65 Å and 6 Bi (4 at 2.69 and 2 at 2.77 Å)", "Ni2": "6 Bi at 2.63 to 2.69 Å and 1 Ni at 2.65 Å", "Bi1": "4 Ni (1 at 2.63, 2 at 2.66 and 1 at 2.77 Å)", "Bi2": "5 Ni (1 at 2.68 and 4 at 2.69 Å)"}, "shortest_distances_of_other_pairs_Å": {"Bi–Bi": 3.49}, "lowest_mixture_of_other_formulas": [{"formula": "Bi", "share_of_atoms": 0.571}, {"formula": "Ni", "share_of_atoms": 0.429}], "energy_above_that_mixture_meV_per_atom": 16}, "notes_on_the_results": {"notes": ["The relaxed crystal is itself among the listed phases, one from OQMD.", "No lower state came from starting with parallel or opposed spins."]}, "run_times": {"relaxation_and_ground_state": ["The learned potential PET-OMat, first guess at the structure, which DFT may not use (7 atoms): 9 s on 4 vCPUs (AMD EPYC).", "r²SCAN single point, 10 runs (7 atoms): from 10 s (240 k-points, light settings) to 31 s (576 k-points) on 4 vCPUs (AMD EPYC), summing to 2.6 min.", "r²SCAN single point, 5 runs (14 atoms, 120 k-points, spin-polarised, light settings): 12 to 19 s each on 16 vCPUs (AMD EPYC), summing to 79 s.", "r²SCAN relaxation (7 atoms, 270 k-points, 5 steps): 10 s on 16 vCPUs (AMD EPYC).", "r²SCAN single point with band energies (7 atoms, 288 k-points, bands at 422 k-points): 17 s on 16 vCPUs (AMD EPYC).", "r²SCAN single point with density of states (7 atoms, 135 k-points, 1,080-point k-mesh for the density of states): 8 s on 16 vCPUs (AMD EPYC).", "r²SCAN+SOC single point with density of states (7 atoms, 135 k-points, 1,080-point k-mesh for the density of states): 35 s on 16 vCPUs (AMD EPYC).", "Together these used 51 vCPU-minutes."]}}